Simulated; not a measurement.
{"formula": "Sr2Au6Ga", "space_group": "Fm-3m", "property": "orbital make-up of the electronic states", "method": {"name": "r²SCAN, with Löwdin's projections of the states", "program": "our DFT code", "known_error": "In our tests on 61 crystals, our DFT code and VASP agreed within 0.05 eV on a centre and 1 point on a share nine times in ten, but another choice of orbitals often changes a share by 10 to 60% of itself, and typically moves a centre by 0.1 eV, or by 0.3 for an early metal's d and 0.7 for a metal's p."}, "notes": ["Our DFT code projects the states on free atoms' orbitals, made orthogonal by Löwdin's method, and our own script averages over energy, so counts and shares are approximate.", "A shell's centre is the mean energy of the middle 80% of its filled states, over all its element's atoms, and its marks are the means around their 10% and 90% points. Its count includes its share of the bonds, so a formally empty shell has one too.", "Energies are from the Fermi level, and states are counted down to −12 eV, or −17 for Ga 4s and Ga 4p. A shell may have gaps between its marks, so its centre is a mean and needn't be a level. Weight in a distant band can pull a mark far out, and the centre too.", "Densities of states are of both spins, and are converged to about 5%, except beside narrow peaks and in dips. Those at the Fermi level are averaged over about 0.1 eV, so beside a steep edge they take in its tail.", "The empty d shell of Sr is projected on for the shares, and not for the counts.", "The d shell of Sr is wide enough to take in part of the neighbours' states, so its weight at the Fermi level can be too high.", "These states are calculated without spin–orbit coupling, which would split Au 5d."], "caution": "Some of these results are doubtful; see the notes after them.", "structure": {"cell": {"a": 9.303}, "sites": [["Sr", "8c", 0.25, 0.25, 0.25], ["Au", "24e", 0.2776, 0, 0], ["Ga", "4a", 0, 0, 0]], "relaxed_in": "r²SCAN", "starting_structure": "a calculated one from the Alexandria database"}, "values": {"filled_shells": {"Au 5d": {"electrons_per_atom": 9.8, "centre_eV": -4.55, "lower_mark_eV": -5.8, "upper_mark_eV": -3.2}, "Ga 4s": {"electrons_per_atom": 1.4, "centre_eV": -7.28, "lower_mark_eV": -8.8, "upper_mark_eV": -1.9}, "Ga 4p": {"electrons_per_atom": 2.7, "centre_eV": -3.52, "lower_mark_eV": -6.3, "upper_mark_eV": -1.0}}, "states_at_the_fermi_level_per_eV_per_atom": 0.27, "mean_states_per_eV_per_atom_in_ranges_from_the_fermi_level": {"−1.5 to 0 eV": 0.24, "−0.3 to 0 eV": 0.21, "0 to 0.3 eV": 0.34, "0 to 1.5 eV": 0.4}, "shares_at_the_fermi_level_percent": {"Sr 4d": 26, "Au 5d": 13, "Ga 4p": 12, "Ga 4s": 4, "the rest": 46}, "states_at_the_fermi_level_per_eV_per_atom_of_its_element": {"Sr 4d": 0.31, "Au 5d": 0.051, "Ga 4s": 0.11, "Ga 4p": 0.28}}, "ground_state": {"method": "r²SCAN", "program": "our DFT code", "energy_above_hull_meV_per_atom": 43, "magnetic_order": "none"}, "notes_on_the_results": {"notes": ["Within 1.5 eV of the Fermi level the density of states, per eV and atom and averaged over about 0.1 eV, is highest (0.49) at +1.20 eV. Within 1.5 eV of the Fermi level it is lowest (0.060) at −1.30 eV.", "The rest of the states lies in shells that aren't named, such as most elements' outer s, or in no orbital, as between the atoms. At the Fermi level it is so large that the named shells are a poor description. Most metals' empty p shells aren't projected on, so their neighbours' counts and shares take in part of that weight."]}, "run_times": {"this_property": ["Our DFT code, r²SCAN single point with density of states, 2 runs (9 atoms, 7×7×7 k-mesh, 12×12×12 k-mesh for the density of states): 28 to 30 s each on 4 vCPUs (AMD EPYC).", "Of these, the runs added for the analysis of the shells (methods run: r²SCAN) used 1.9 vCPU-minutes.", "Of these, the runs added for the analysis of the Fermi level (methods run: r²SCAN) used 2.0 vCPU-minutes.", "A calculation may also rest on runs that weren't added for it."]}}